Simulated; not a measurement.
{"title": "Infrared bands before and after a step. AsCl₃(g) → AsCl₂* + Cl*, at the two atoms of one dimer (bare Si and bare Si) on otherwise Cl-covered Si(001)-2×1", "sort": "dissociative adsorption", "process": "epitaxy on Si from the vapour, or its doping, pretreatment or contamination", "equation": "AsCl₃(g) → AsCl₂* + Cl*", "surface": "Cl-covered Si(001)-2×1: rows of dimers, eight to a cell. Each dangling bond bears Cl, except at the reacting site. The site is the two atoms of one dimer (Si and Si), which are bare. What it costs to uncover a site isn't counted. In the equation, * marks a group on the surface.", "molecules": ["arsenic trichloride"], "series": [{"series": "dissociative adsorption, as the reaction changes (crystal: Si; face: (001)-2×1; cover of the other sites: Cl; at the two atoms of one dimer (bare Si and bare Si))", "what_changes": "the reaction", "here": "AsCl₃(g) → AsCl₂* + Cl*"}, {"series": "dissociative adsorption, as the cover of the other sites changes (reaction: AsCl₃(g) → AsCl₂* + Cl*; crystal: Si; face: (001)-2×1; at the two atoms of one dimer (bare Si and bare Si))", "what_changes": "the cover of the other sites", "here": "Cl"}], "method": {"structures": "The slab has 7 atomic layers, and was built at the bulk's r²SCAN+rVV10 lattice constants. Its lowest two layers are held, as is the underside's ending of H. The top's reconstruction and cover were chosen, and weren't tested against others. A learned potential (or in a few steps a rule) proposed the step's product, and r²SCAN+rVV10 in our DFT code relaxed it and the surface before the step. Lower forms may exist. The periodic cell is 15.37 by 15.37 Å at 90°, with about 10 Å of vacuum along z. For this record each method relaxed all but the 64 held atoms again, in that same cell, by our quasi-Newton optimiser on VASP's forces, to 0.015 eV/Å unless a doubt says otherwise.", "dft": "Plane-wave PAW DFT in VASP 6.6.1, with a cutoff of 520 eV, the single k-point (0.25, 0.25), Gaussian smearing of 0.02 eV, a dipole correction, and no spin unless a note says so. A value is r²SCAN+rVV10's unless it names another method.", "vibrations": "Each method's force constants are from central differences of its forces, at ±0.03 Å, or ±0.015 Å for an H on C, N, O, F or another H. Only the atoms whose positions are listed move: the added and the reacting groups, some other groups whose bond to H the step stretches, shortens or turns, and some of the atoms that hold them. The others are held in place, and atoms that a translation of the slab relates share their constants.", "bands": "A band gathers nearby modes with one assignment, and gives their summed intensity and their mean wavenumber, weighted by the intensities of r²SCAN+rVV10's modes. Another method's modes, and those with every moving H replaced by D, are matched by overlap, and left out where that is poor. Modes under 300 cm⁻¹ aren't given, nor the slab's own, nor most that are dark because like groups move out of phase. A band's coupling is the kinetic energy that the held neighbours would have as free masses, as a share of its own. It's stated from 4%, where the band is less sure, and the band is left out from 8%, or from 30% for a ligand's own motion. Some that are given still lie among the slab's own phonons, and would mix with them.", "assignments": "Our code makes the assignments, by each bond's share of the potential energy and the bends' kinetic energies. Shares are rough for bends, and for bonds in a ring or a bridge, so a name with a share under half is unsure too. “On” lists a group's bonded neighbours, and a dash says nothing of a bond's order. Symmetric and antisymmetric compare a bridge's bonds to like atoms, and otherwise the like bonds of the atom that is named first. A force constant is the Cartesian one between the bond's two atoms, along the bond, and not a valence one.", "intensities": "An intensity is the usual double-harmonic one, per mole of cells, for only the named directions of the field. The normal one is from the slope of the whole cell's dipole, so it includes the slab's screening, and is that for a field in the vacuum. That slope is found from the forces in fields of ±0.1 V/Å. The in-plane one sums both directions, from PBEsol's Born charges by perturbation theory, with no dipole correction. These are rough on so few k-points, and what their sum misses zero by is taken off the slab's own heavy atoms. "}, "known_errors": ["Against 31 measured bands of groups on semiconductors, r²SCAN+rVV10's wavenumbers (with anharmonicity for stretches of H, and otherwise harmonic) are a median 0.6% off, or 12 cm⁻¹, with 12 too high. 30 are within 6%, and the worst is 7% off. Of 23 differences of 20 cm⁻¹ or more between like bands, 23 have the right sign, and their median error is 30%. That passed our marks, which were a median of 2.5%, nine in ten within 6%, four signs in five, and differences to 50%.", "Intensities weren't checked on surfaces. In 21 measured bands of 8 small gases, r²SCAN+rVV10's are a median 18% off, and lie between 0.7 and 1.6 times the measured ones, which are themselves unsure by 10 to 20%.", "On 10 structures, letting one more shell of atoms move moved the bands above 1200 cm⁻¹ by a median of under 0.1% (at most 0.9%), and moved or split the lower ones by a median 0.7% (at most 7.4%). The former's intensities of over 10 km/mol changed by a median of under 1% (at most 87%).", "On 10 structures, a cutoff of 800 eV with finer grids (or on a metal a finer k-mesh and semicore shells) moved the bands above 1200 cm⁻¹ by a median 0.4% (at most 0.9%), and moved or split the lower ones by a median 0.2% (at most 2.1%). The former's intensities of over 10 km/mol changed by a median 3% (at most 25%).", "Wavenumbers are unscaled, and are for this one structure at rest, with its periodic images moving in phase. Overtones, Fermi resonances, line widths, temperature, other conformers and sites, and coupling to groups that are held are all left out."], "after_the_step": {"moving_atoms": "Si₂AsCl₃", "modes_given": "3 of 18", "bands": [{"assignment": "Si–Cl stretch of Cl on Si", "at": "Cl160", "modes": 1, "harmonic_per_cm": {"r²SCAN+rVV10": 547, "rev-vdW-DF2": 527, "PBEsol": 538}, "normal_intensity_km_per_mol": {"r²SCAN+rVV10": 8.2, "rev-vdW-DF2": 7.0, "PBEsol": 7.3}, "in_plane_intensity_km_per_mol": {"PBEsol": 35}, "bond_Å": {"r²SCAN+rVV10": 2.056, "rev-vdW-DF2": 2.073, "PBEsol": 2.061}, "force_constant_eV_per_Å2": 14.9}, {"assignment": "symmetric As–Cl stretch of Cl on As", "at": "Cl161 Cl162", "modes": 1, "harmonic_per_cm": {"r²SCAN+rVV10": 398, "rev-vdW-DF2": 380, "PBEsol": 391}, "normal_intensity_km_per_mol": {"r²SCAN+rVV10": 12, "rev-vdW-DF2": 12, "PBEsol": 13}, "in_plane_intensity_km_per_mol": {"PBEsol": 12}, "bond_Å": {"r²SCAN+rVV10": 2.182, "rev-vdW-DF2": 2.201, "PBEsol": 2.183}, "force_constant_eV_per_Å2": 12.3}, {"assignment": "antisymmetric As–Cl stretch of Cl on As", "at": "Cl161 Cl162", "modes": 1, "harmonic_per_cm": {"r²SCAN+rVV10": 380, "rev-vdW-DF2": 363, "PBEsol": 374}, "normal_intensity_km_per_mol": {"r²SCAN+rVV10": 1.3, "rev-vdW-DF2": 0.8, "PBEsol": 0.6}, "in_plane_intensity_km_per_mol": {"PBEsol": 110}, "bond_Å": {"r²SCAN+rVV10": 2.184, "rev-vdW-DF2": 2.203, "PBEsol": 2.184}, "force_constant_eV_per_Å2": 12.3}], "agreement": "rev-vdW-DF2's wavenumbers lie a mean 4.2% below r²SCAN+rVV10's, and it agrees on the order of 2 of 2 pairs of bands 20 to 200 cm⁻¹ apart. PBEsol's wavenumbers lie a mean 1.7% below r²SCAN+rVV10's, and it agrees on the order of 2 of 2 pairs of bands 20 to 200 cm⁻¹ apart.", "positions_Å": "Si11 8.38 7.69 13.75; Si12 10.82 7.65 13.84; As159 11.98 7.07 15.94; Cl160 7.41 7.75 15.56; Cl161 12.41 9.06 16.73; Cl162 10.23 6.58 17.16"}, "notes": ["No bands were calculated before the step, where the reacting site has only bare atoms."], "run_times": ["r²SCAN+rVV10 relaxation in VASP, after a rough warm-up in PBEsol (162 atoms): 1,763 s on 32 vCPUs (Intel Xeon).", "r²SCAN+rVV10 force constants and dipole derivatives by finite differences in VASP, after a rough warm-up in PBEsol, 2 runs (162 atoms): 4,949 to 7,723 s each on 32 vCPUs (AMD EPYC).", "r²SCAN+rVV10 forces in two fields along the normal in VASP, after a rough warm-up in PBEsol (162 atoms): 1,750 s on 32 vCPUs (AMD EPYC).", "rev-vdW-DF2 relaxation in VASP, after a rough warm-up in PBEsol (162 atoms): 2,215 s on 16 vCPUs (Intel Xeon).", "rev-vdW-DF2 force constants and dipole derivatives by finite differences in VASP, after a rough warm-up in PBEsol (162 atoms): 14,609 s on 16 vCPUs (Intel Xeon).", "rev-vdW-DF2 forces in two fields along the normal in VASP, after a rough warm-up in PBEsol (162 atoms): 1,207 s on 16 vCPUs (AMD EPYC).", "PBEsol relaxation in VASP, after a rough warm-up in PBEsol (162 atoms): 775 s on 16 vCPUs (AMD EPYC).", "PBEsol force constants and dipole derivatives by finite differences in VASP, after a rough warm-up in PBEsol (162 atoms): 10,125 s on 16 vCPUs (AMD EPYC).", "PBEsol Born charges by perturbation theory in VASP, after a rough warm-up in PBEsol (162 atoms): 3,311 s on 16 vCPUs (AMD EPYC).", "PBEsol forces in two fields along the normal in VASP, after a rough warm-up in PBEsol (162 atoms): 850 s on 16 vCPUs (Intel Xeon)."]}